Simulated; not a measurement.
{"material": "Ti₂AlN on 6H-SiC(0001)", "family": "contacts to silicon carbide", "design": {"semiconductor": "6H-SiC", "face": "(0001)", "contact": "Ti2AlN"}, "name": "Ti₂AlN on 6H-SiC(0001)", "semiconductor": "6H-SiC", "semiconductor_face": "(0001)", "contact": "Ti2AlN", "contact_structure": "MAX phase", "contact_space_group": "P6_3/mmc", "spin": "none, so any magnetic order is left out", "terminating_element": null, "segregated_element": null, "method": "Periodic cells of alternating semiconductor and contact, each with two interfaces and its own orientation of the contact, which takes the strain. The learned potential PET-MAD chose each cell's endings and arrangement. Our DFT code then relaxed all but the semiconductor's middle in r²SCAN (PAW, 480 eV). A barrier joins r²SCAN's Fermi level to the bulk's HSE06 band edges through the electrostatic potential in that middle, with spin–orbit coupling in the valence edge. It is the named face's, and the interface energy is the mean of that face's and the opposite one's. The interface energy is against the bulk semiconductor and the strained contact, whose strain energy is the learned potential's, at the chemical potentials given, which are in the middle of any range that is left free, and against the pure element for any added atoms. That with no reservoir has each cell at the potentials that favour it least, of those that the two crystals allow. A relaxation has settled once its forces are under 0.12 eV/Å and the next step promises under 0.03 eV, or once they are under 0.35 eV/Å and two steps have gained under 0.03 eV.", "check_against_measurements": {"summary": "This method failed its comparison with measurements on such contacts. Against 8 published barriers of cleanly laid or reacted contacts on bare 6H-SiC, it was 0.39 eV off (root mean square), and 0.18 eV too high on average. Seven more, on oxygen-covered 3C-SiC, were 0.71 eV too low. Over all 15, the difference between two contacts was 0.51 eV off, which is worse than the 0.41 eV of predicting none, and had the right sign in only 12 of 23 pairs that differ by 0.2 eV or more. Most compounds, and interface energies, are unchecked. The calculated gaps are 0.11 to 0.14 eV under the measured ones in Hara's thesis (Kyoto University). So these values are this method's, and aren't known to be a real contact's.", "properties": {}}, "notes": ["on this polar face the barrier is rough, as the potential's slope in the semiconductor's middle is followed in a straight line to the face", "every interface is clean and at 0 K; the search lets the outer 3 to 4 Å of each crystal mix, which for a reactive metal can take up most or all of the contact, as that may be only 11 Å thick", "the search is short and can miss the lowest arrangement, and the barriers have no image lowering or band bending", "the k-mesh is shifted to leave out the zone's centre, so states at a band's very edge aren't sampled; a negative barrier means that the Fermi level lies in the band, and its size is rough", "VASP supplied the band edges' small steps from the k-mesh to the true extrema, and the spin–orbit shift", "the search could add or remove outer atoms, so the element that meets the contact needn't be the one that usually ends this face"], "caution": "Some of these results are doubtful; see the notes after them.", "electron_barrier_eV": 0.4, "hole_barrier_eV": 2.51, "hse06_band_gap_eV": 2.91, "interface_energy_J_per_m2": -0.6, "interface_energy_with_no_reservoir_J_per_m2": 1.09, "values_are": "means over the cells", "cells_without_a_result": 0, "barrier_standard_error_eV": 0.27, "barrier_standard_error_is": "from the 0.27 eV by which such a contact's cells usually scatter", "chemical_potentials_against_the_elements_eV": {"Si": -0.36, "C": -0.36, "Ti": -0.86, "Al": -1.73, "N": -1.73}, "cells": [{"contact_face": "(0001)", "contact_strains_percent": [3.4, 3.4], "area_angstrom2": 24.6, "formula": "C27Al6N9Si27Ti18", "electron_barrier_eV": 0.4, "hole_barrier_eV": 2.51, "interface_energy_J_per_m2": -0.6, "rough_electron_barrier_at_the_opposite_face_eV": -0.1, "k_mesh": [6, 6, 1], "largest_force_eV_per_angstrom": 0.09, "relaxation_settled": true, "thickest_mixed_layer_angstrom": 0.0, "contact_atoms": 33, "contact_atoms_over_3.6_angstrom_from_the_semiconductors": 24, "structure_from_the_learned_potential": {"lattice_angstrom": [[0.0, 5.329, 0.0], [-4.615, -2.664, 0.0], [-1.537, -0.887, 39.964]], "species": ["Ti", "Ti", "Ti", "N", "N", "N", "Ti", "Ti", "Ti", "C", "C", "C", "Si", "Si", "Si", "C", "C", "C", "Si", "Si", "Si", "C", "C", "C", "Si", "Si", "Si", "C", "C", "C", "Si", "Si", "Si", "C", "C", "C", "Si", "Si", "Si", "C", "C", "C", "Si", "Si", "Si", "C", "C", "C", "Si", "Si", "Si", "C", "C", "C", "Si", "Si", "Si", "C", "C", "C", "Si", "Si", "Si", "Ti", "Ti", "Ti", "N", "N", "N", "Ti", "Ti", "Ti", "Al", "Al", "Al", "Ti", "Ti", "Ti", "N", "N", "N", "Ti", "Ti", "Ti", "Al", "Al", "Al"], "cartesian_positions_angstrom": [[-1.538, 0.883, -14.246], [-3.077, 3.548, -14.246], [-0.0, 3.548, -14.246], [-0.001, 1.772, -13.142], [-3.078, 1.772, -13.142], [-1.54, 4.436, -13.142], [-0.003, -0.004, -12.028], [-1.541, 2.66, -12.028], [-3.08, -0.004, -12.028], [-1.539, 0.887, -10.417], [-3.078, 3.551, -10.417], [-4.616, 0.887, -10.417], [-1.539, -0.889, -9.736], [-4.615, -0.889, -9.735], [-3.077, 1.776, -9.736], [-4.616, -0.889, -7.868], [-1.539, 4.44, -7.868], [-3.077, 1.776, -7.868], [-3.078, -0.0, -7.226], [-1.539, 2.664, -7.226], [-4.616, 2.664, -7.226], [-3.078, -0.002, -5.347], [0.0, 0.0, -5.347], [-1.541, 2.665, -5.348], [-0.002, 1.776, -4.712], [-1.538, 4.441, -4.712], [-3.077, 1.775, -4.712], [0.0, 1.776, -2.831], [-1.538, 4.441, -2.831], [-3.077, 1.776, -2.831], [-1.538, 0.888, -2.204], [-3.077, -1.776, -2.204], [0.0, 3.553, -2.204], [-1.538, 0.888, -0.317], [-3.077, -1.776, -0.317], [0.0, 3.553, -0.317], [-3.077, 0.0, 0.314], [0.0, 0.0, 0.314], [-1.538, 2.664, 0.314], [-3.077, 0.0, 2.206], [0.0, 0.0, 2.206], [-1.538, 2.664, 2.206], [-1.538, 0.888, 2.831], [-3.077, -1.776, 2.831], [0.0, 3.553, 2.831], [-1.538, 0.888, 4.727], [-3.076, -1.775, 4.727], [0.0, 3.553, 4.727], [-0.0, 1.777, 5.344], [-1.538, 4.441, 5.345], [-3.076, 1.777, 5.343], [-3.076, 1.777, 7.247], [-4.614, -0.888, 7.247], [-1.537, 4.441, 7.248], [-3.076, 0.001, 7.858], [-4.614, 2.665, 7.859], [-1.538, 2.665, 7.859], [-3.079, -0.0, 9.777], [-0.003, 5.329, 9.778], [-1.541, 2.664, 9.778], [-0.002, 1.775, 10.368], [-1.54, 4.44, 10.368], [-3.079, 1.775, 10.368], [-3.076, 0.002, 12.338], [-4.615, 2.667, 12.339], [-1.538, 2.667, 12.339], [-1.538, 0.889, 13.527], [-4.615, 0.889, 13.527], [-3.076, 3.553, 13.527], [-3.076, 1.776, 14.624], [-4.614, -0.889, 14.624], [-1.538, 4.44, 14.624], [-1.539, 2.665, 16.831], [-3.077, 0.0, 16.831], [-4.616, 2.665, 16.831], [-3.079, 1.775, 19.038], [-4.617, -0.89, 19.038], [-1.54, 4.439, 19.038], [-3.079, 3.553, 20.156], [-0.002, 3.553, 20.156], [-1.541, 0.888, 20.156], [-1.54, 2.663, 21.278], [-3.078, -0.001, 21.278], [-4.616, 2.663, 21.278], [-3.076, 1.776, 23.49], [-4.614, -0.888, 23.49], [-1.538, 4.441, 23.49]]}, "structure_relaxed_in_r2scan": {"lattice_angstrom": [[0.0, 5.329, 0.0], [-4.615, -2.664, 0.0], [-1.537, -0.888, 40.02]], "species": ["Ti", "Ti", "Ti", "N", "N", "N", "Ti", "Ti", "Ti", "C", "C", "C", "Si", "Si", "Si", "C", "C", "C", "Si", "Si", "Si", "C", "C", "C", "Si", "Si", "Si", "C", "C", "C", "Si", "Si", "Si", "C", "C", "C", "Si", "Si", "Si", "C", "C", "C", "Si", "Si", "Si", "C", "C", "C", "Si", "Si", "Si", "C", "C", "C", "Si", "Si", "Si", "C", "C", "C", "Si", "Si", "Si", "Ti", "Ti", "Ti", "N", "N", "N", "Ti", "Ti", "Ti", "Al", "Al", "Al", "Ti", "Ti", "Ti", "N", "N", "N", "Ti", "Ti", "Ti", "Al", "Al", "Al"], "cartesian_positions_angstrom": [[-1.54, 0.887, -14.249], [-3.078, 3.551, -14.249], [-0.001, 3.551, -14.249], [-0.002, 1.775, -13.164], [-3.078, 1.775, -13.164], [-1.54, 4.44, -13.164], [-0.001, -0.002, -12.035], [-1.539, 2.663, -12.035], [-3.077, -0.002, -12.035], [-1.539, 0.887, -10.408], [-3.077, 3.551, -10.408], [-4.616, 0.887, -10.408], [-1.539, -0.89, -9.755], [-4.616, -0.89, -9.755], [-3.077, 1.775, -9.755], [-4.616, -0.889, -7.869], [-1.539, 4.44, -7.869], [-3.077, 1.775, -7.869], [-3.077, -0.001, -7.235], [-1.539, 2.664, -7.235], [-4.616, 2.664, -7.235], [-3.077, -0.0, -5.345], [-0.0, -0.001, -5.345], [-1.539, 2.664, -5.345], [-0.0, 1.776, -4.716], [-1.539, 4.44, -4.716], [-3.077, 1.776, -4.716], [0.0, 1.776, -2.831], [-1.538, 4.441, -2.831], [-3.077, 1.776, -2.831], [-1.538, 0.888, -2.204], [-3.077, -1.776, -2.204], [0.0, 3.553, -2.204], [-1.538, 0.888, -0.317], [-3.077, -1.776, -0.317], [0.0, 3.553, -0.317], [-3.077, 0.0, 0.314], [0.0, 0.0, 0.314], [-1.538, 2.664, 0.314], [-3.077, 0.0, 2.206], [0.0, 0.0, 2.206], [-1.538, 2.664, 2.206], [-1.538, 0.888, 2.831], [-3.077, -1.776, 2.831], [0.0, 3.553, 2.831], [-1.538, 0.888, 4.715], [-3.076, -1.776, 4.715], [0.0, 3.552, 4.715], [0.0, 1.776, 5.341], [-1.538, 4.44, 5.341], [-3.076, 1.776, 5.341], [-3.078, 1.777, 7.227], [-4.615, -0.888, 7.227], [-1.539, 4.44, 7.227], [-3.077, 0.0, 7.856], [-4.616, 2.664, 7.856], [-1.539, 2.664, 7.856], [-3.075, -0.002, 9.741], [0.002, 5.327, 9.741], [-1.536, 2.663, 9.741], [0.002, 1.774, 10.382], [-1.536, 4.439, 10.382], [-3.074, 1.774, 10.382], [-3.074, -0.002, 12.384], [-4.612, 2.662, 12.384], [-1.536, 2.662, 12.384], [-1.539, 0.888, 13.554], [-4.616, 0.888, 13.554], [-3.078, 3.552, 13.554], [-3.078, 1.776, 14.644], [-4.617, -0.888, 14.644], [-1.54, 4.441, 14.644], [-1.538, 2.663, 16.857], [-3.076, -0.002, 16.857], [-4.614, 2.663, 16.857], [-3.074, 1.774, 19.067], [-4.613, -0.891, 19.067], [-1.536, 4.438, 19.067], [-3.076, 3.551, 20.196], [0.001, 3.551, 20.196], [-1.538, 0.886, 20.196], [-1.54, 2.664, 21.33], [-3.078, -0.001, 21.33], [-4.616, 2.664, 21.33], [-3.076, 1.774, 23.536], [-4.614, -0.89, 23.536], [-1.537, 4.439, 23.536]]}}], "notes_on_the_results": {"notes": ["a negative interface energy may mean that the two crystals gain by reacting, or may come from where a free chemical potential was put in its range. The barrier is that of the arrangements found, and another search could give a different one", "the search could add or remove atoms at the chemical potentials given, as if from a reservoir, and the interface energy includes what that gained; had the two crystals been their only source, with pure elements left over, the same cells would give 1.09 J/m², or less if those elements reacted in turn"]}, "run_times": ["structure search with the learned potential PET-MAD, 2 runs (87 to 232 atoms): 731 to 1,498 s each on 16 vCPUs (AMD EPYC).", "r²SCAN relaxation in our DFT code (87 atoms): 134 s on 16 vCPUs (Intel Xeon).", "r²SCAN single point in our DFT code (87 atoms): 376 s on 16 vCPUs (Intel Xeon)."]}